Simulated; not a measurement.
{"formula": "Sc2Pd3In5", "space_group": "Cmc2_1", "property": "electric field gradients and quadrupole couplings", "method": {"name": "r²SCAN", "program": "our DFT code", "known_error": "In our tests on 74 crystals, 83 quadrupole couplings of various elements lay typically 10% from the measured ones, and within 25% four times in five, though small ones can be far off."}, "notes": ["The gradients are for atoms at rest. Vzz is the tensor's principal value of largest size. A coupling is the size of eQVzz/h, for the isotope's tabulated quadrupole moment Q (Stone, IAEA, INDC(NDS)-0833, 2021). A site's number counts its element's sites in the structure's order.", "Spin–orbit coupling is left out, which can move the gradients at and beside In. In our tests it moved some heavy elements' by next to nothing, and Bi's in Bi₂Se₃ by over half."], "caution": "Some of these results are doubtful; see the notes after them.", "values": {"sites": {"Sc1": {"Vzz_1e21_V_per_m2": 1.38, "asymmetry": 0.44, "isotope": "45Sc", "quadrupole_coupling_size_MHz": 7.35, "highest_NQR_line_MHz": 1.54}, "Sc2": {"Vzz_1e21_V_per_m2": 3.05, "asymmetry": 0.18, "isotope": "45Sc", "quadrupole_coupling_size_MHz": 16.2, "highest_NQR_line_MHz": 3.46}, "Pd1": {"Vzz_1e21_V_per_m2": 8.86, "asymmetry": 0.31, "isotope": "105Pd", "quadrupole_coupling_size_MHz": 141, "highest_NQR_line_MHz": 41.7}, "Pd2": {"Vzz_1e21_V_per_m2": -1.88, "asymmetry": 0.89, "isotope": "105Pd", "quadrupole_coupling_size_MHz": 30.0, "highest_NQR_line_MHz": 8.1}, "Pd3": {"Vzz_1e21_V_per_m2": 3.39, "asymmetry": 0.8, "isotope": "105Pd", "quadrupole_coupling_size_MHz": 54.0, "highest_NQR_line_MHz": 14.8}, "In1": {"Vzz_1e21_V_per_m2": 10.9, "asymmetry": 0.63, "Vzz_axis": "at 89° to its shortest bond (to Pd)", "isotope": "115In", "quadrupole_coupling_size_MHz": 203, "highest_NQR_line_MHz": 32.7}, "In2": {"Vzz_1e21_V_per_m2": 5.23, "asymmetry": 0.91, "Vzz_axis": "at 18° to its shortest bond (to Pd)", "isotope": "115In", "quadrupole_coupling_size_MHz": 97.7, "highest_NQR_line_MHz": 15.1}, "In3": {"Vzz_1e21_V_per_m2": 4.64, "asymmetry": 0.65, "Vzz_axis": "at 85° to its shortest bond (to Pd)", "isotope": "115In", "quadrupole_coupling_size_MHz": 86.7, "highest_NQR_line_MHz": 13.9}, "In4": {"Vzz_1e21_V_per_m2": -10.8, "asymmetry": 0.24, "Vzz_axis": "at 15° to its shortest bond (to Pd)", "isotope": "115In", "quadrupole_coupling_size_MHz": 202, "highest_NQR_line_MHz": 33.5}, "In5": {"Vzz_1e21_V_per_m2": 8.79, "asymmetry": 0.57, "Vzz_axis": "along c (towards a neighbouring Pd)", "isotope": "115In", "quadrupole_coupling_size_MHz": 164, "highest_NQR_line_MHz": 26.6}}}, "structure": {"cell": {"a": 4.402, "b": 26.256, "c": 7.057}, "sites": [["Sc", "4a", 0, 0.0227, 0], ["Sc", "4a", 0, 0.3231, 0.114], ["Pd", "4a", 0, 0.1104, 0.7664], ["Pd", "4a", 0, 0.2746, 0.6196], ["Pd", "4a", 0, 0.4574, 0.7721], ["In", "4a", 0, 0.0958, 0.3782], ["In", "4a", 0, 0.2067, 0.9049], ["In", "4a", 0, 0.2063, 0.3311], ["In", "4a", 0, 0.3778, 0.5271], ["In", "4a", 0, 0.4462, 0.1641]], "relaxed_in": "r²SCAN", "starting_structure": "a guess, made by putting other elements into a known structure and scaling its cell"}, "ground_state": {"method": "r²SCAN", "program": "our DFT code", "energy_above_hull_meV_per_atom": 60, "magnetic_order": "none"}, "notes_on_the_results": {"notes": ["By Löwdin's projections, In1's p orbital along the axis of Vzz holds 0.63 electrons, and the two across it 0.80 each on average; In4's p orbital along the axis of Vzz holds 0.81 electrons, and the two across it 0.65 each on average; In5's p orbital along the axis of Vzz holds 0.74 electrons, and the two across it 0.86 each on average. These counts move charge from anions to cations, so they compare only between sites with like neighbours, and to about 0.03 electron. In our tests an imbalance of under 0.2 electron followed the gradient poorly.", "The gradient at Pd1, Pd2 and Pd3 is what is left of large parts that cancel. In our repeats of gradients over 0.3 × 10²¹ V/m² that passed our other checks, our DFT code's and VASP's sizes differed by over a quarter at 3 of 36 sites of Pd and 12 of 55 of Pt.", "At Sc1, Sc2, Pd1, Pd2 and Pd3, a coarser mesh of k-points may change the gradient by up to a quarter, or by 0.04 × 10²¹ V/m² where it is small.", "Where the asymmetry is near 1, Vzz's sign and axis say little."]}, "run_times": {"this_property": ["Our DFT code, r²SCAN single point with electric field gradients, 2 runs (20 atoms): 55 s (288 k-points) and 83 s (450 k-points) on 16 vCPUs (Intel Xeon).", "Our DFT code, r²SCAN single point (20 atoms, 288 k-points): 66 s on 16 vCPUs (Intel Xeon).", "Together these used 54 vCPU-minutes."]}}